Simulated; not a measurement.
{"molecule": "Ga(NMe2)3", "what": "The cross section and rate for the ionisation of tris(dimethylamido)gallium by electrons, with its polarisability, in the gas", "formula": "C6H18GaN3", "ligands": {"NMe2": "dimethylamido"}, "about": "Each species is calculated as one molecule in vacuum, in its lowest form found. Molecules are chosen to fill series, and some have never been made.", "series": ["The ions of M(NMe2)3, in the gas", "The ions of Ga(NMe2)2X, in the gas", "The ions of GaX3, in the gas", "The ions of GaH₃₋ₙ(NMe2)ₙ, in the gas", "The ions of GaMe₃₋ₙ(NMe2)ₙ, in the gas", "The ions of GaCl₃₋ₙ(NMe2)ₙ, in the gas", "The ions of Ga(NMe2)ₙ, in the gas"], "method": {"structure": "The lowest form found of the neutral, a singlet, from starts that the learned potential OrbMol-v2 proposed. It was relaxed in ωB97X-D3(BJ), in PySCF.", "cross_section": "The binary-encounter-Bethe (BEB) model of Kim and Rudd (Phys. Rev. A 50, 3954), a formula with no fitted constant, on the binding and kinetic energies of Hartree–Fock orbitals from PySCF 2.15.1. Those are in def2-TZVP. The level with the largest share (94%) of the orbital that ωB97X-D3(BJ)'s ion lacks is moved to ωB97M-V's vertical ionisation energy, as is any that lies above that, and the others keep Hartree–Fock's energies, which are often too deep. The rates depend strongly on those levels, so they're rougher than the peak. It's the total over all the ions that a collision gives, but leaves out excitation followed by autoionisation. Orbitals of like energies are listed together. Atoms beyond Ne have that basis uncontracted, and SBKJC core potentials, after Huo and Kim (Chem. Phys. Lett. 319, 576). Ionisation from those cores is left out.", "on_G₀W₀'s_levels": "The same sum, on ωB97X-D3(BJ)'s orbitals in that basis, with their binding energies from PySCF's G₀W₀ (density-fitted, by analytic continuation), and with no level moved. Each estimates a band of the photoelectron spectrum, without spin–orbit coupling, though beyond about 20 eV a real band often breaks up into satellites. Levels that DFT puts deeper than 40 eV only keep DFT's energies, and are marked so. A level's make-up is Löwdin's, in the free atoms' orbitals.", "dipole_and_polarisability": "ωB97M-V without its VV10 term, in PySCF, with all electrons in x2c-TZVPPall and diffuse functions. The polarisability is the electronic part alone, from the dipole in small static fields."}, "checks_against_measurements": ["On 13 measured peak cross sections of main-group molecules (etchants, CO2 and halides of Si, Ga, Ge and Sn), BEB on Hartree–Fock's levels is off by a mean of 1.54 Å² (20.6%), and it misses the limits that were set beforehand (20% in values, 50% in their differences, and 85% of those with the right sign). Its mean signed error is -9.8%, and its largest is 3.71 Å². Its differences between related molecules are 38% off, and 10 of the 11 that are clearly not zero have the right sign. On those 13, BEB on G₀W₀'s levels is off by 22.7%, and misses the limits too. On 7 more (alcohols, oxides of nitrogen and C2H2), which are too few to judge, the two are off by 12.5% and 20.6%, or 16.1% and 19.5% with a rough value for SiMe4.", "The rates, and the cross sections away from the peak, aren't checked.", "On 240 measured photoelectron bands up to 20 eV, of 50 small closed-shell molecules with no metal (matched in order), G₀W₀ is off by a mean of 0.24 eV (1.6%) and at most 1.0 eV, which passes the limit of 3% that was set beforehand. On 58 measured first bands of closed shells, many with heavy atoms, G₀W₀ is off by a mean of 0.15 eV (1.3%) and at most 0.5 eV, which passes the limit of 3% that was set beforehand. Radicals' aren't checked.", "On 16 measured polarisabilities (of hydrides, halides, three metallocenes and OsO4), ωB97M-V is off by a mean of 0.31 Å³ (3.6%), which passes the limit of 6% that was set beforehand, as do its trends. It had no case like this one, so this counts as unchecked."], "vertical_ionisation_energy_eV": {"ωB97M-V": 7.72, "PBE0-D3(BJ)": 7.28, "r²SCAN-D4": 6.96, "B2GP-PLYP-D3(BJ)": 7.68}, "Hartree–Fock_orbitals_[binding_eV,kinetic_eV,electrons]": [[8.9, 44.8, 4, "moved to the ionisation energy"], [9.7, 37.6, 2], [12.1, 45.7, 4], [13.7, 33.5, 6], [13.9, 32.5, 2], [14.4, 27.5, 6], [15.9, 35.6, 6], [16.4, 27.7, 6], [16.9, 28.4, 4], [18.1, 30.1, 2], [22.1, 43.8, 4], [22.7, 40.3, 2], [25.6, 37.7, 6], [30.7, 240.2, 4], [31.0, 270.1, 2], [31.3, 350.4, 4], [32.4, 149.6, 4], [32.5, 121.7, 2], [122.4, 166.7, 6], [178.3, 88.5, 2], [305.9, 436.0, 12], [422.4, 601.9, 6]], "BEB_cross_section_Å²": {"8 eV": 0.104, "10 eV": 0.941, "12 eV": 1.94, "15 eV": 3.98, "20 eV": 9.3, "30 eV": 17.5, "50 eV": 24.6, "70 eV": 26.3, "100 eV": 25.8, "200 eV": 20.8, "500 eV": 12.4, "1000 eV": 7.65}, "its_peak": {"eV": 76, "Å²": 26.3}, "BEB_rate_coefficient_for_Maxwellian_electrons_m³_per_s": {"kT = 2 eV": {"value": 1.1e-15, "with_the_methods'_highest_and_lowest_ionisation_energies": [1.1e-15, 1.7e-15]}, "kT = 3 eV": {"value": 6.7e-15, "with_the_methods'_highest_and_lowest_ionisation_energies": [6.7e-15, 8.8e-15]}, "kT = 5 eV": {"value": 3.7e-14, "with_the_methods'_highest_and_lowest_ionisation_energies": [3.7e-14, 4.3e-14]}, "kT = 10 eV": {"value": 1.8e-13, "with_the_methods'_highest_and_lowest_ionisation_energies": [1.8e-13, 2e-13]}}, "on_G₀W₀'s_levels": {"G₀W₀_levels_[binding_eV,kinetic_eV,electrons,make-up]": [[7.9, 47.3, 4, "75% N 2p"], [8.8, 37.7, 2, "60% N 2p"], [11.2, 49.2, 4, "45% N 2p, 22% C 2p"], [12.9, 33.8, 6, "53% C 2p, 34% H 1s"], [13.1, 32.4, 2, "41% C 2p, 29% H 1s"], [13.6, 28.2, 6, "58% C 2p, 37% H 1s"], [14.8, 37.6, 6, "49% C 2p, 27% N 2p"], [15.2, 28.3, 6, "52% C 2p, 25% H 1s"], [15.7, 29.4, 4, "47% C 2p, 23% N 2p"], [16.7, 31.7, 2, "35% C 2p, 32% N 2p"], [19.7, 49.7, 4, "32% H 1s, 22% C 2p"], [20.2, 45.9, 2, "27% H 1s, 22% C 2s"], [22.5, 38.8, 2, "48% C 2s, 32% H 1s"], [22.7, 44.3, 4, "47% C 2s, 31% H 1s"], [25.2, 322.9, 6, "90% Ga 3d"], [25.4, 350.3, 4, "99% Ga 3d"], [27.3, 59.6, 6, "43% N 2s, 23% C 2s"], [104.6, 165.5, 6, "100% Ga 3p", "DFT's"], [155.4, 87.8, 2, "99% Ga 3s", "DFT's"], [279.9, 435.5, 12, "99% C 1s", "DFT's"], [391.5, 601.4, 6, "100% N 1s", "DFT's"]], "BEB_cross_section_Å²": {"8 eV": 0.0196, "10 eV": 0.936, "12 eV": 2.06, "15 eV": 4.65, "20 eV": 11.0, "30 eV": 20.1, "50 eV": 27.6, "70 eV": 29.3, "100 eV": 28.6, "200 eV": 22.9, "500 eV": 13.7, "1000 eV": 8.39}, "its_peak": {"eV": 74, "Å²": 29.3}, "BEB_rate_coefficient_for_Maxwellian_electrons_m³_per_s": {"kT = 2 eV": 1.2e-15, "kT = 3 eV": 7.5e-15, "kT = 5 eV": 4.2e-14, "kT = 10 eV": 2.1e-13}, "agreement": "Its first level, at 7.94 eV, is 3% above ωB97M-V's vertical ionisation energy. Its peak is 11% above that on Hartree–Fock's levels, and its rate at kT = 3 eV is 11% above theirs."}, "in_ωB97M-V": {"dipole_moment_D": 0.0, "mean_polarisability_Å³": 19.9}, "atoms_in_ωB97X-D3(BJ)_Å": "Ga 0.000 0.000 0.000; C 1.776 -1.946 -1.171; N 0.740 -0.956 -1.366; C 0.346 -0.799 -2.748; H 2.714 -1.678 -1.700; H 2.014 -2.056 -0.102; H 1.464 -2.941 -1.546; H -0.416 -0.011 -2.849; H -0.076 -1.734 -3.171; H 1.206 -0.513 -3.387; C 2.395 0.299 1.577; N 0.950 0.288 1.531; C 0.330 0.527 2.815; H 2.798 -0.498 2.235; H 2.782 1.264 1.961; H 2.818 0.150 0.572; H 0.588 1.526 3.224; H -0.766 0.469 2.736; H 0.648 -0.224 3.567; C -2.694 0.079 -1.027; N -1.692 0.662 -0.162; C -2.161 1.823 0.562; H -2.303 -0.822 -1.524; H -3.025 0.784 -1.817; H -3.597 -0.222 -0.459; H -1.354 2.252 1.175; H -3.007 1.580 1.237; H -2.513 2.617 -0.128", "run_times": ["ωB97X-D3(BJ) relaxations of a neutral species, with its vibrations, and its single points in four functionals and with spin–orbit coupling, and its ions at that structure, its Hartree–Fock orbitals and its dipole in small fields, in PySCF (28 atoms): 1,570 s on 16 vCPUs (AMD EPYC).", "ωB97X-D3(BJ) single points of a neutral and its cation, with the neutral's Hartree–Fock orbitals and G0W0 levels, in PySCF (28 atoms): 363 s on 16 vCPUs (Intel Xeon)."]}